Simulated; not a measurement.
{"formula": "ScZrZnIn", "space_group": "Pmmm", "property": "relaxed structure and formation energy", "method": {"name": "r²SCAN", "program": "dft", "known_error": "On alloys and other crystals with few anions or none in our tests, it missed measured formation enthalpies by 0.05 eV per atom and volumes by 1.5% on average. Its competing phases and elements may have used any of our builds. Put on one zero, their energies agreed within 0.13 meV per atom in nine of ten, but about one magnetic run in fifty ended in another state."}, "notes": ["A learned potential took the relaxation's first steps, and DFT finished it. No distortion of lower symmetry was looked for, except any that an order of spins or orbitals brings, so the crystal may be unstable against one.", "The hull is built from a list of measured and predicted phases of these elements, in the same method. Most of those were relaxed by a learned potential and then loosely by DFT, which in a few left the potential's cell as it was.", "In our tests the cohesive energies of 22 transition metals missed by 0.4 eV per atom on average, and a compound carries its elements' errors in proportion.", "The states at the Fermi level are averaged over about 0.1 eV.", "Our list of phases has no other structure of this formula, so none was compared.", "r²SCAN can give a metal moments that are too large, or that the real one lacks, and can choose the wrong order."], "caution": "Some of these results are doubtful; see the notes after them.", "structure": {"cell": {"a": 4.19, "b": 4.405, "c": 4.411}, "sites": [["Sc", "1a", 0, 0, 0], ["Zr", "1g", 0, 0.5, 0.5], ["Zn", "1f", 0.5, 0.5, 0], ["In", "1d", 0.5, 0, 0.5]], "relaxed_in": "r²SCAN", "before_relaxation": {"source": "a calculated one from the Alexandria database", "space_group": "Pmmm", "cell": {"a": 4.079, "b": 4.485, "c": 4.496}, "sites": [["Sc", "1a", 0, 0, 0], ["Zr", "1g", 0, 0.5, 0.5], ["Zn", "1f", 0.5, 0.5, 0], ["In", "1d", 0.5, 0, 0.5]]}}, "values": {"formation_energy_eV_per_atom": -0.391, "energy_above_hull_meV_per_atom": 48, "cohesive_energy_eV_per_atom": 3.79, "band_gap_eV": 0.0, "states_at_fermi_level_per_eV_per_atom": 0.43, "unenhanced_sommerfeld_coefficient_mJ_per_K2_per_mol_of_atoms": 1.0, "density_g_per_cm3": 6.45, "volume_Å3_per_atom": 20.35, "magnetic_order": "antiferromagnetic", "kind_of_order_is_decided_in_this_method": false, "net_moment_μB_per_formula_unit": 0.0, "dimensions_of_bonding": 3, "is_polar": false, "nearest_neighbours_Å": {"Sc–Zn": 3.04, "Zr–In": 3.04}, "neighbours": {"Sc": "4 Zn at 3.04 Å, 4 In at 3.04 Å and 4 Zr at 3.12 Å [cuboctahedron]", "Zr": "4 In at 3.04 Å, 4 Zn at 3.04 Å and 4 Sc at 3.12 Å [cuboctahedron]", "Zn": "4 Sc at 3.04 Å, 4 Zr at 3.04 Å and 4 In at 3.12 Å [cuboctahedron]", "In": "4 Zr at 3.04 Å, 4 Sc at 3.04 Å and 4 Zn at 3.12 Å [cuboctahedron]"}, "lowest_mixture_of_other_formulas": [{"formula": "ScIn", "space_group": "P4/mmm", "share_of_atoms": 0.5, "formation_energy_eV_per_atom": -0.556, "structure_is_from": "the Materials Project"}, {"formula": "ZrZn", "space_group": "Pm-3m", "share_of_atoms": 0.5, "formation_energy_eV_per_atom": -0.322, "structure_is_from": "the Materials Project"}], "energy_above_that_mixture_meV_per_atom": 48}, "notes_on_the_results": {"notes": ["The formation energy is relative to hcp Sc (ferromagnetic in r²SCAN, unlike the real metal; the moments lower that metal by about 40 meV per Sc atom), ω-Zr (lower in r²SCAN than its usual form), hcp Zn and tetragonal In.", "The magnetic order is undecided, since the lowest states are too close to rank with confidence."]}, "run_times": {"relaxation_and_ground_state": ["The learned potential PET-MAD, first guess at the structure, which DFT may not use (4 atoms): 13 s on 4 vCPUs (AMD EPYC).", "r²SCAN single point, 14 runs: from 7 s (4 atoms, 392 k-points, light settings) to 33 s (8 atoms, 192 k-points, spin-polarised, light settings) on 4 vCPUs (AMD EPYC), summing to 3.5 min.", "r²SCAN single point, 2 runs (spin-polarised): 19 s (16 atoms, 108 k-points, light settings) and 21 s (8 atoms, 1,320 k-points) on 16 vCPUs (AMD EPYC).", "r²SCAN relaxation, 4 runs (spin-polarised): from 11 s (4 atoms, 432 k-points, 6 steps) to 34 s (8 atoms, 1,320 k-points, 5 steps) on 16 vCPUs (AMD EPYC), summing to 1.8 min.", "r²SCAN single point (4 atoms, 392 k-points, spin-polarised, light settings): 37 s on 4 vCPUs (AMD EPYC).", "r²SCAN single point with band energies (8 atoms, 1,320 k-points, bands at 246 k-points, spin-polarised): 25 s on 16 vCPUs (AMD EPYC).", "Together these used 63 vCPU-minutes."]}}